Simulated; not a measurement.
{"formula": "Er6MnBi2", "space_group": "P-62m", "property": "surface energy and work function", "of": {"face": "(1 1 -2 0)", "terminations": ["Er, with 2 Er at 0.31 Å beneath it as cut", "2 Er, with MnBi2 at 0.96 Å beneath it as cut"]}, "method": {"name": "r²SCAN+rVV10 on a slab", "program": "our DFT code", "known_error": "In our r²SCAN tests on four faces of Fe and Ni, work functions were 0.25 to 1.0 eV too low, and Fe's mean surface energy matched measurement; other magnets' are untested."}, "notes": ["The slab was started in the crystal's magnetic order, and no other was tried at the face.", "The surface stress is rough: in our test on one face of a metal, it went from 0.8 to 1.9 N/m with the mesh and the thickness.", "The moments are sizes, for each element's outermost atoms, however deep those lie. Each is within a sphere whose radius is about 0.4 of its atom's shortest bond, so a change in that bond at the face changes the value by that alone.", "The cut breaks 16.5 Er–Er (3.54 to 3.67 Å), 13.2 Er–Bi (3.17 to 3.29 Å) and 1.7 Er–Mn (3.22 Å) bonds per nm², for the two new faces together.", "The slab's two sides differ, so its energy and stress are their means, and any pair of numbers is in the order of the terminations.", "The slab is bare and stoichiometric. A learned potential (PET-OMat) chose its cut and starting positions, from which r²SCAN+rVV10 relaxed it, with its middle held. A reconstruction may have been missed, and no other thickness was tried.", "The values leave out spin–orbit coupling.", "The remaining notes are on the crystal's structure and ground state.", "Er is calculated as trivalent, with its 4f electrons held in the core, so their moment and levels are left out. Its PAW file is pslibrary's, regenerated with an added f projector that was set by agreement with VASP.", "The ground state's values with spin–orbit coupling are our DFT code's without it, plus the changes that VASP finds in r²SCAN, since our DFT code can't add it with our PAW files that hold 4f electrons in the core.", "r²SCAN+rVV10 can give a metal moments that are too large, or that the real one lacks, and can choose the wrong order."], "values": {"mean_surface_energy_J_per_m2": 1.13, "work_function_eV": [3.07, 3.25], "mean_tensile_surface_stress_averaged_over_directions_N_per_m": 0.9, "outer_atoms_move_out_from_slab_middle_A": [{"Er": 0.04}, {"Er": 0.03}], "moment_within_spheres_of_topmost_atoms_μB": [{"Er": 0.18, "Mn": 3.48}, {"Er": 0.26, "Mn": 3.62}], "their_moment_within_spheres_in_the_crystal_μB": [{"Er": 0.29, "Mn": 3.61}, {"Er": 0.29, "Mn": 3.61}]}, "structure": {"cell": {"a": 8.113, "c": 4.307}, "sites": [["Er", "3f", 0.3975, 0, 0], ["Er", "3g", 0.7635, 0, 0.5], ["Mn", "1a", 0, 0, 0], ["Bi", "2d", "1/3", "2/3", 0.5]], "relaxed_in": "r²SCAN+rVV10", "starting_structure": "a calculated one from the Materials Project", "slab": {"atoms": 27, "thickness_A": 12.2, "surface_cell": {"a": 4.31, "b": 14.05, "gamma": 90.0}}}, "ground_state": {"method": "r²SCAN+rVV10", "program": "our DFT code", "energy_above_hull_meV_per_atom": 0, "magnetic_order_without_4f_moments": "ferrimagnetic"}, "run_times": {"this_property": ["The learned potential PET-OMat, first guess at the structure, which DFT may not use (9 atoms): 8 s on 4 vCPUs (AMD EPYC).", "The learned potential PET-OMat, screening and relaxations of candidate slabs, 3 runs (at most 96 atoms): from 20 s (1 face) to 3.1 min (10 faces) on 16 vCPUs, summing to 4.0 min.", "Our DFT code, r²SCAN+rVV10 relaxation in a fixed cell, 3 runs (spin-polarised, cell with vacuum): from 78 s (18 atoms, 45 k-points, 5 steps) to 3.9 min (27 atoms, 27 k-points, 5 steps) on 16 vCPUs (AMD EPYC), summing to 7.1 min.", "Our DFT code, r²SCAN+rVV10 single point, 4 runs (spin-polarised): from 79 s (9 atoms, 832 k-points) to 5.5 min (27 atoms, 52 k-points, cell with vacuum) on 16 vCPUs (AMD EPYC), summing to 11 min.", "Our DFT code, r²SCAN+rVV10 single point, 2 runs (9 atoms, spin-polarised): 2.2 min (784 k-points) and 6.0 min (910 k-points) on 4 vCPUs (Intel Xeon 6975P-C).", "Together these used 6.5 vCPU-hours.", "These runs were for 3 cuts of its faces together."]}}